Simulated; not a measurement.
{"material": "amorphous Hf₀.₈Al₀.₂O₁.₉ on 4H-SiC", "family": "amorphous insulators on GaN and silicon carbide", "design": {"channel": "4H-SiC", "host": "Hf", "guest": "Al", "share": 0.2, "nitrogen": 0}, "what": "one periodic stack of amorphous Hf₀.₈Al₀.₂O₁.₉ and 4H-SiC(0001), with two interfaces", "formula": "Al6Hf24C120H24O69Si120", "method": "Quenched from the melt with the learned potential PET-MAD, and partly relaxed in r²SCAN with the channel's inner planes held. The barriers use this stack's line-up, HSE06 edges for the channel, and dielectric-dependent PBE0 edges for the vibrating glass. The channel is two mirrored halves, whose backs are capped with hydrogen and face each other across a gap.", "check_against_measurements": {"summary": "Barriers for holes were compared with 18 photoemission values from three groups, mostly of simple oxides on GaN. A change of insulator within one group's values was 0.63 eV off, against 1.03 eV for predicting no change, but among the metal oxides alone it was hardly better than predicting no change. Barriers for electrons failed the same check (1.6 eV off, no better than no change), and oxynitrides, the interface's own dipole and the other properties are unchecked.", "properties": {"barrier for holes": {"bar": "missed, with an error in a change of 0.63 eV, where 0.5 was allowed and predicting no change gives 1.03", "least_change_taken_as_resolved": "0.65 eV"}}, "failed": {"barrier for electrons": "an error in a change of 1.63 eV, against a bar of 0.50 and 1.60 for predicting no change"}}, "known_limit": "Against 12 measured cases on GaN and SiC, ten of this method's conduction edges were within about 0.8 eV, as often high as low. MgO's was about 3 eV too low, and that of an oxide of Al and Ti 1.5 eV too high. So a change in the barrier for electrons between insulators was no better than predicting none.", "caveats": ["By our own rule, a cell is partly crystallised if its cations' strongest Bragg peak is over half a perfect crystal's. Glassy ones have 0.15 to 0.4 of it, and some lie between.", "The hybrid's gaps of these glasses can miss those of real films by about 2 eV either way. Silica's is 9.9 eV against a measured 8.9 (Afanas'ev and Stesmans, 2000), and MgO's barriers on GaN are 2.3 eV for holes and 0.1 for electrons, against a measured 1.2 and 2.8 (Supardan and colleagues, 2019)."], "against_photoemission": "This very pair wasn't compared. In the check's HfO₂ on 4H-SiC, the insulator's conduction edge over the channel's valence edge is 0.23 eV above one group's measured value, and the barrier for holes is 0.57 eV above one group's measured value. This design may miss by another amount.", "quench_ps": 13.8, "partly_crystallised": false, "strongest_bragg_peak_of_the_cations": 0.289, "barriers_ev": {"electrons": 0.809, "holes": 2.444}, "r2scan_gap_at_one_k_point_ev": 2.82, "largest_force_left_ev_angstrom": 0.549, "structure_from_learned_potential": {"lattice_angstrom": [[9.228, 5.328, 0.0], [-9.228, 5.328, 0.0], [0.0, 0.0, 43.567]], "sites_fractional": [["Si", 0.0037, 0.5065, 0.6272], ["Si", 0.1645, 0.8337, 0.627], ["Si", 0.0047, 0.0042, 0.6289], ["Si", 0.1703, 0.336, 0.6294], ["Si", 0.3315, 0.6712, 0.6305], ["Si", 0.3355, 0.1729, 0.6289], ["Si", 0.501, 0.5053, 0.6288], ["Si", 0.6668, 0.8377, 0.6296], ["Si", 0.5003, 0.0027, 0.6296], ["Si", 0.674, 0.3393, 0.6295], ["Si", 0.8332, 0.6696, 0.6291], ["Si", 0.837, 0.1699, 0.6298], ["C", 0.1685, 0.6705, 0.6133], ["C", 0.3335, 0.004, 0.6153], ["C", 0.1695, 0.1706, 0.614], ["C", 0.3338, 0.5042, 0.6154], ["C", 0.4993, 0.8356, 0.615], ["C", 0.5039, 0.3376, 0.6155], ["C", 0.6669, 0.6706, 0.6149], ["C", 0.8362, 0.0032, 0.6153], ["C", 0.6694, 0.1693, 0.6154], ["C", 0.8364, 0.5049, 0.6139], ["C", 0.9994, 0.836, 0.6144], ["C", 0.0029, 0.3365, 0.6153], ["Si", 0.1672, 0.6673, 0.5706], ["Si", 0.3335, 0.0009, 0.5714], ["Si", 0.1671, 0.1674, 0.571], ["Si", 0.3333, 0.5009, 0.5716], ["Si", 0.4996, 0.8334, 0.5716], ["Si", 0.5007, 0.3339, 0.5716], ["Si", 0.6664, 0.6673, 0.5714], ["Si", 0.8336, 0.0006, 0.5716], ["Si", 0.6673, 0.1669, 0.5717], ["Si", 0.8336, 0.5008, 0.571], ["Si", 0.9995, 0.8336, 0.5711], ["Si", 0.0004, 0.3335, 0.5714], ["C", 0.1667, 0.5, 0.5569], ["C", 0.3333, 0.8333, 0.5569], ["C", 0.1667, 1.0, 0.5569], ["C", 0.3333, 0.3333, 0.5569], ["C", 0.5, 0.6667, 0.5569], ["C", 0.5, 0.1667, 0.5569], ["C", 0.6667, 0.5, 0.5569], ["C", 0.8333, 0.8333, 0.5569], ["C", 0.6667, 1.0, 0.5569], ["C", 0.8333, 0.3333, 0.5569], ["C", 0.0, 0.6667, 0.5569], ["C", 0.0, 0.1667, 0.5569], ["Si", 0.1667, 0.5, 0.5134], ["Si", 0.3333, 0.8333, 0.5134], ["Si", 0.1667, 1.0, 0.5134], ["Si", 0.3333, 0.3333, 0.5134], ["Si", 0.5, 0.6667, 0.5134], ["Si", 0.5, 0.1667, 0.5134], ["Si", 0.6667, 0.5, 0.5134], ["Si", 0.8333, 0.8333, 0.5134], ["Si", 0.6667, 1.0, 0.5134], ["Si", 0.8333, 0.3333, 0.5134], ["Si", 0.0, 0.6667, 0.5134], ["Si", 0.0, 0.1667, 0.5134], ["C", 0.1667, 0.6667, 0.4989], ["C", 0.3333, 0.0, 0.4989], ["C", 0.1667, 0.1667, 0.4989], ["C", 0.3333, 0.5, 0.4989], ["C", 0.5, 0.8333, 0.4989], ["C", 0.5, 0.3333, 0.4989], ["C", 0.6667, 0.6667, 0.4989], ["C", 0.8333, 0.0, 0.4989], ["C", 0.6667, 0.1667, 0.4989], ["C", 0.8333, 0.5, 0.4989], ["C", 0.0, 0.8333, 0.4989], ["C", 0.0, 0.3333, 0.4989], ["Si", 0.1667, 0.6667, 0.4556], ["Si", 0.3333, 0.0, 0.4556], ["Si", 0.1667, 0.1667, 0.4556], ["Si", 0.3333, 0.5, 0.4556], ["Si", 0.5, 0.8333, 0.4556], ["Si", 0.5, 0.3333, 0.4556], ["Si", 0.6667, 0.6667, 0.4556], ["Si", 0.8333, 0.0, 0.4556], ["Si", 0.6667, 0.1667, 0.4556], ["Si", 0.8333, 0.5, 0.4556], ["Si", 0.0, 0.8333, 0.4556], ["Si", 0.0, 0.3333, 0.4556], ["C", 1.0, 0.5, 0.4413], ["C", 0.1667, 0.8333, 0.4413], ["C", 0.0, 0.0, 0.4413], ["C", 0.1667, 0.3333, 0.4413], ["C", 0.3333, 0.6667, 0.4413], ["C", 0.3333, 0.1667, 0.4413], ["C", 0.5, 0.5, 0.4413], ["C", 0.6667, 0.8333, 0.4413], ["C", 0.5, 1.0, 0.4413], ["C", 0.6667, 0.3333, 0.4413], ["C", 0.8333, 0.6667, 0.4413], ["C", 0.8333, 0.1667, 0.4413], ["Si", 1.0, 0.5, 0.3978], ["Si", 0.1667, 0.8333, 0.3978], ["Si", 0.0, 0.0, 0.3978], ["Si", 0.1667, 0.3333, 0.3978], ["Si", 0.3333, 0.6667, 0.3978], ["Si", 0.3333, 0.1667, 0.3978], ["Si", 0.5, 0.5, 0.3978], ["Si", 0.6667, 0.8333, 0.3978], ["Si", 0.5, 1.0, 0.3978], ["Si", 0.6667, 0.3333, 0.3978], ["Si", 0.8333, 0.6667, 0.3978], ["Si", 0.8333, 0.1667, 0.3978], ["C", 0.1667, 0.6667, 0.3834], ["C", 0.3333, 0.0, 0.3834], ["C", 0.1667, 0.1667, 0.3834], ["C", 0.3333, 0.5, 0.3834], ["C", 0.5, 0.8333, 0.3834], ["C", 0.5, 0.3333, 0.3834], ["C", 0.6667, 0.6667, 0.3834], ["C", 0.8333, 0.0, 0.3834], ["C", 0.6667, 0.1667, 0.3834], ["C", 0.8333, 0.5, 0.3834], ["C", 0.0, 0.8333, 0.3834], ["C", 0.0, 0.3333, 0.3834], ["H", 0.1667, 0.6667, 0.3588], ["H", 0.3333, 0.0, 0.3588], ["H", 0.1667, 0.1667, 0.3588], ["H", 0.3333, 0.5, 0.3588], ["H", 0.5, 0.8333, 0.3588], ["H", 0.5, 0.3333, 0.3588], ["H", 0.6667, 0.6667, 0.3588], ["H", 0.8333, 0.0, 0.3588], ["H", 0.6667, 0.1667, 0.3588], ["H", 0.8333, 0.5, 0.3588], ["H", 0.0, 0.8333, 0.3588], ["H", 0.0, 0.3333, 0.3588], ["Si", 0.0006, 0.502, 0.9993], ["Si", 0.1649, 0.8371, 0.9986], ["Si", 0.9993, 0.0016, 0.9999], ["Si", 0.1646, 0.335, 0.9995], ["Si", 0.3347, 0.6686, 0.9987], ["Si", 0.3332, 0.1702, 0.9991], ["Si", 0.5028, 0.5049, 0.9994], ["Si", 0.6645, 0.8328, 0.9988], ["Si", 0.495, 0.9987, 0.0018], ["Si", 0.6651, 0.3299, 0.9993], ["Si", 0.8335, 0.6702, 0.9986], ["Si", 0.8339, 0.17, 0.0018], ["C", 0.1682, 0.6701, 0.0132], ["C", 0.3303, 0.0024, 0.0144], ["C", 0.1653, 0.1685, 0.0137], ["C", 0.3333, 0.5011, 0.0134], ["C", 0.499, 0.8328, 0.0144], ["C", 0.5017, 0.3364, 0.014], ["C", 0.6673, 0.6691, 0.0141], ["C", 0.8322, 0.0006, 0.0137], ["C", 0.6657, 0.1665, 0.015], ["C", 0.8318, 0.5003, 0.0127], ["C", 0.9989, 0.8357, 0.0145], ["C", 0.0003, 0.3359, 0.015], ["Si", 0.1672, 0.6676, 0.0571], ["Si", 0.3322, 0.0003, 0.0576], ["Si", 0.1664, 0.1668, 0.0574], ["Si", 0.3333, 0.5002, 0.0573], ["Si", 0.4995, 0.8326, 0.0577], ["Si", 0.5006, 0.3341, 0.0574], ["Si", 0.6669, 0.6671, 0.0574], ["Si", 0.833, 0.9995, 0.0576], ["Si", 0.6666, 0.1671, 0.0581], ["Si", 0.8328, 0.5001, 0.057], ["Si", 0.9999, 0.8338, 0.0576], ["Si", 0.0004, 0.3341, 0.058], ["C", 0.1667, 0.5, 0.0721], ["C", 0.3333, 0.8333, 0.0721], ["C", 0.1667, 1.0, 0.0721], ["C", 0.3333, 0.3333, 0.0721], ["C", 0.5, 0.6667, 0.0721], ["C", 0.5, 0.1667, 0.0721], ["C", 0.6667, 0.5, 0.0721], ["C", 0.8333, 0.8333, 0.0721], ["C", 0.6667, 1.0, 0.0721], ["C", 0.8333, 0.3333, 0.0721], ["C", 0.0, 0.6667, 0.0721], ["C", 0.0, 0.1667, 0.0721], ["Si", 0.1667, 0.5, 0.1156], ["Si", 0.3333, 0.8333, 0.1156], ["Si", 0.1667, 1.0, 0.1156], ["Si", 0.3333, 0.3333, 0.1156], ["Si", 0.5, 0.6667, 0.1156], ["Si", 0.5, 0.1667, 0.1156], ["Si", 0.6667, 0.5, 0.1156], ["Si", 0.8333, 0.8333, 0.1156], ["Si", 0.6667, 1.0, 0.1156], ["Si", 0.8333, 0.3333, 0.1156], ["Si", 0.0, 0.6667, 0.1156], ["Si", 0.0, 0.1667, 0.1156], ["C", 0.1667, 0.6667, 0.1301], ["C", 0.3333, 0.0, 0.1301], ["C", 0.1667, 0.1667, 0.1301], ["C", 0.3333, 0.5, 0.1301], ["C", 0.5, 0.8333, 0.1301], ["C", 0.5, 0.3333, 0.1301], ["C", 0.6667, 0.6667, 0.1301], ["C", 0.8333, 0.0, 0.1301], ["C", 0.6667, 0.1667, 0.1301], ["C", 0.8333, 0.5, 0.1301], ["C", 0.0, 0.8333, 0.1301], ["C", 0.0, 0.3333, 0.1301], ["Si", 0.1667, 0.6667, 0.1734], ["Si", 0.3333, 0.0, 0.1734], ["Si", 0.1667, 0.1667, 0.1734], ["Si", 0.3333, 0.5, 0.1734], ["Si", 0.5, 0.8333, 0.1734], ["Si", 0.5, 0.3333, 0.1734], ["Si", 0.6667, 0.6667, 0.1734], ["Si", 0.8333, 0.0, 0.1734], ["Si", 0.6667, 0.1667, 0.1734], ["Si", 0.8333, 0.5, 0.1734], ["Si", 0.0, 0.8333, 0.1734], ["Si", 0.0, 0.3333, 0.1734], ["C", 1.0, 0.5, 0.1877], ["C", 0.1667, 0.8333, 0.1877], ["C", 0.0, 0.0, 0.1877], ["C", 0.1667, 0.3333, 0.1877], ["C", 0.3333, 0.6667, 0.1877], ["C", 0.3333, 0.1667, 0.1877], ["C", 0.5, 0.5, 0.1877], ["C", 0.6667, 0.8333, 0.1877], ["C", 0.5, 1.0, 0.1877], ["C", 0.6667, 0.3333, 0.1877], ["C", 0.8333, 0.6667, 0.1877], ["C", 0.8333, 0.1667, 0.1877], ["Si", 1.0, 0.5, 0.2312], ["Si", 0.1667, 0.8333, 0.2312], ["Si", 0.0, 0.0, 0.2312], ["Si", 0.1667, 0.3333, 0.2312], ["Si", 0.3333, 0.6667, 0.2312], ["Si", 0.3333, 0.1667, 0.2312], ["Si", 0.5, 0.5, 0.2312], ["Si", 0.6667, 0.8333, 0.2312], ["Si", 0.5, 1.0, 0.2312], ["Si", 0.6667, 0.3333, 0.2312], ["Si", 0.8333, 0.6667, 0.2312], ["Si", 0.8333, 0.1667, 0.2312], ["C", 0.1667, 0.6667, 0.2456], ["C", 0.3333, 0.0, 0.2456], ["C", 0.1667, 0.1667, 0.2456], ["C", 0.3333, 0.5, 0.2456], ["C", 0.5, 0.8333, 0.2456], ["C", 0.5, 0.3333, 0.2456], ["C", 0.6667, 0.6667, 0.2456], ["C", 0.8333, 0.0, 0.2456], ["C", 0.6667, 0.1667, 0.2456], ["C", 0.8333, 0.5, 0.2456], ["C", 0.0, 0.8333, 0.2456], ["C", 0.0, 0.3333, 0.2456], ["H", 0.1667, 0.6667, 0.2702], ["H", 0.3333, 0.0, 0.2702], ["H", 0.1667, 0.1667, 0.2702], ["H", 0.3333, 0.5, 0.2702], ["H", 0.5, 0.8333, 0.2702], ["H", 0.5, 0.3333, 0.2702], ["H", 0.6667, 0.6667, 0.2702], ["H", 0.8333, 0.0, 0.2702], ["H", 0.6667, 0.1667, 0.2702], ["H", 0.8333, 0.5, 0.2702], ["H", 0.0, 0.8333, 0.2702], ["H", 0.0, 0.3333, 0.2702], ["Hf", 0.9979, 0.1729, 0.9327], ["Hf", 0.2233, 0.9952, 0.697], ["O", 0.4922, 0.396, 0.7157], ["O", 0.956, 0.2591, 0.7855], ["O", 0.2674, 0.5114, 0.8393], ["O", 0.2895, 0.3363, 0.786], ["O", 0.9703, 0.3025, 0.7209], ["Hf", 0.6411, 0.7944, 0.762], ["O", 0.8455, 0.69, 0.9615], ["O", 0.5177, 0.6832, 0.798], ["O", 0.3362, 0.5313, 0.9054], ["O", 0.3094, 0.0086, 0.8874], ["O", 0.6037, 0.5275, 0.8382], ["O", 0.0628, 0.5899, 0.7218], ["O", 0.5325, 0.8414, 0.7317], ["O", 0.3308, 0.1807, 0.6677], ["O", 0.3388, 0.286, 0.8547], ["O", 0.0809, 0.005, 0.7244], ["Hf", 0.8116, 0.171, 0.7507], ["Al", 0.0011, 0.8753, 0.8055], ["O", 0.9966, 0.8501, 0.9044], ["Hf", 0.6499, 0.7237, 0.8394], ["Hf", 0.3471, 0.7196, 0.8195], ["O", 0.0934, 0.1388, 0.8947], ["O", 0.0544, 0.2491, 0.8386], ["Hf", 0.6264, 0.9697, 0.6963], ["O", 0.3402, 0.6602, 0.9603], ["Hf", 0.6603, 0.9803, 0.8768], ["O", 0.7609, 0.4609, 0.7232], ["O", 0.7094, 0.7074, 0.7319], ["O", 0.5218, 0.8244, 0.8461], ["O", 0.1378, 0.6653, 0.9046], ["O", 0.1804, 0.3255, 0.6674], ["Hf", 0.2146, 0.3579, 0.8747], ["Hf", 0.5237, 0.7041, 0.9261], ["O", 0.3644, 0.1239, 0.7285], ["O", 0.2608, 0.8426, 0.7166], ["O", 0.6712, 0.2166, 0.7741], ["O", 0.3445, 0.1928, 0.9622], ["Hf", 0.544, 0.0819, 0.8049], ["Al", 0.171, 0.683, 0.688], ["O", 0.0432, 0.8923, 0.8458], ["O", 0.4933, 0.4999, 0.6669], ["Hf", 0.4603, 0.2043, 0.8783], ["O", 0.642, 0.7477, 0.8873], ["Hf", 0.6472, 0.1045, 0.9367], ["O", 0.1498, 0.8438, 0.9616], ["O", 0.9979, 0.0012, 0.9605], ["O", 0.8369, 0.9617, 0.8572], ["Hf", 0.6781, 0.5701, 0.7], ["Hf", 0.1534, 0.8182, 0.878], ["Hf", 0.2219, 0.1476, 0.759], ["O", 0.2002, 0.5866, 0.7838], ["Hf", 0.1778, 0.732, 0.7565], ["O", 0.5255, 0.8883, 0.9136], ["Al", 0.3448, 0.3461, 0.6895], ["O", 0.7309, 0.998, 0.7801], ["O", 0.8111, 0.8262, 0.806], ["O", 0.6537, 0.8222, 0.9614], ["O", 0.0154, 0.5214, 0.6653], ["O", 0.8225, 0.6663, 0.6663], ["Hf", 0.8641, 0.3862, 0.697], ["O", 0.834, 0.1739, 0.9635], ["Hf", 0.0155, 0.1508, 0.699], ["O", 0.4983, 0.0016, 0.6671], ["O", 0.6155, 0.1482, 0.8929], ["O", 0.1561, 0.8236, 0.6651], ["Al", 0.9891, 0.9683, 0.8766], ["O", 0.6811, 0.1825, 0.7168], ["O", 0.2138, 0.7616, 0.8408], ["O", 0.0539, 0.0532, 0.7909], ["O", 0.0101, 0.5001, 0.9622], ["O", 0.0677, 0.7986, 0.7793], ["O", 0.0258, 0.0166, 0.6664], ["O", 0.4904, 0.9978, 0.9647], ["O", 0.8208, 0.0236, 0.7215], ["O", 0.644, 0.3047, 0.9607], ["O", 0.1471, 0.3315, 0.9617], ["Hf", 0.1533, 0.3912, 0.8024], ["Hf", 0.1624, 0.536, 0.9317], ["O", 0.7083, 0.0943, 0.8335], ["O", 0.3106, 0.6737, 0.6676], ["O", 0.8491, 0.1753, 0.6681], ["Hf", 0.5662, 0.2915, 0.7439], ["Al", 0.9967, 0.8367, 0.945], ["Al", 0.5013, 0.3421, 0.9475], ["O", 0.5073, 0.3501, 0.9086], ["O", 0.0574, 0.352, 0.9058], ["O", 0.8037, 0.0696, 0.9119], ["O", 0.6629, 0.8474, 0.6669], ["Hf", 0.4709, 0.3571, 0.8122], ["O", 0.3925, 0.8827, 0.7884], ["O", 0.5117, 0.5056, 0.9611], ["O", 0.5938, 0.4323, 0.7758], ["Hf", 0.8831, 0.076, 0.8159], ["O", 0.3953, 0.1594, 0.7843], ["O", 0.701, 0.3566, 0.6664], ["O", 0.2126, 0.2712, 0.7216], ["O", 0.5362, 0.2236, 0.8343]]}, "structure_after_r2scan": {"lattice_angstrom": [[9.228, 5.328, 0.0], [-9.228, 5.328, 0.0], [0.0, 0.0, 43.567]], "sites_fractional": [["Si", 0.0021, 0.5019, 0.6272], ["Si", 0.1631, 0.8285, 0.6272], ["Si", 0.0035, 0.9993, 0.6288], ["Si", 0.1693, 0.3315, 0.6298], ["Si", 0.331, 0.6671, 0.6305], ["Si", 0.3334, 0.1656, 0.6291], ["Si", 0.4991, 0.4996, 0.6292], ["Si", 0.6656, 0.8328, 0.6287], ["Si", 0.4992, 0.9983, 0.6297], ["Si", 0.6738, 0.3364, 0.6304], ["Si", 0.8324, 0.6659, 0.6291], ["Si", 0.8385, 0.1683, 0.63], ["C", 0.1675, 0.6663, 0.6134], ["C", 0.3324, 0.9989, 0.6153], ["C", 0.1686, 0.1666, 0.6143], ["C", 0.3331, 0.5004, 0.6157], ["C", 0.4985, 0.8322, 0.6148], ["C", 0.5025, 0.3327, 0.616], ["C", 0.6654, 0.6658, 0.6149], ["C", 0.8357, 0.0004, 0.6155], ["C", 0.669, 0.1666, 0.6161], ["C", 0.8353, 0.5012, 0.614], ["C", 0.9987, 0.8321, 0.6143], ["C", 0.0032, 0.3338, 0.6151], ["Si", 0.167, 0.6666, 0.5707], ["Si", 0.3332, 0.9999, 0.5714], ["Si", 0.1671, 0.1668, 0.5712], ["Si", 0.3331, 0.5003, 0.5718], ["Si", 0.4992, 0.8327, 0.5715], ["Si", 0.5006, 0.3331, 0.5718], ["Si", 0.666, 0.6662, 0.5714], ["Si", 0.8338, 0.0003, 0.5716], ["Si", 0.6673, 0.1667, 0.572], ["Si", 0.8334, 0.5002, 0.5711], ["Si", 0.9993, 0.8329, 0.5711], ["Si", 0.0007, 0.3331, 0.5714], ["C", 0.1667, 0.5, 0.5569], ["C", 0.3333, 0.8333, 0.5569], ["C", 0.1667, 1.0, 0.5569], ["C", 0.3333, 0.3333, 0.5569], ["C", 0.5, 0.6667, 0.5569], ["C", 0.5, 0.1667, 0.5569], ["C", 0.6667, 0.5, 0.5569], ["C", 0.8333, 0.8333, 0.5569], ["C", 0.6667, 1.0, 0.5569], ["C", 0.8333, 0.3333, 0.5569], ["C", 0.0, 0.6667, 0.5569], ["C", 0.0, 0.1667, 0.5569], ["Si", 0.1667, 0.5, 0.5134], ["Si", 0.3333, 0.8333, 0.5134], ["Si", 0.1667, 1.0, 0.5134], ["Si", 0.3333, 0.3333, 0.5134], ["Si", 0.5, 0.6667, 0.5134], ["Si", 0.5, 0.1667, 0.5134], ["Si", 0.6667, 0.5, 0.5134], ["Si", 0.8333, 0.8333, 0.5134], ["Si", 0.6667, 1.0, 0.5134], ["Si", 0.8333, 0.3333, 0.5134], ["Si", 0.0, 0.6667, 0.5134], ["Si", 0.0, 0.1667, 0.5134], ["C", 0.1667, 0.6667, 0.4989], ["C", 0.3333, 0.0, 0.4989], ["C", 0.1667, 0.1667, 0.4989], ["C", 0.3333, 0.5, 0.4989], ["C", 0.5, 0.8333, 0.4989], ["C", 0.5, 0.3333, 0.4989], ["C", 0.6667, 0.6667, 0.4989], ["C", 0.8333, 0.0, 0.4989], ["C", 0.6667, 0.1667, 0.4989], ["C", 0.8333, 0.5, 0.4989], ["C", 0.0, 0.8333, 0.4989], ["C", 0.0, 0.3333, 0.4989], ["Si", 0.1667, 0.6667, 0.4556], ["Si", 0.3333, 0.0, 0.4556], ["Si", 0.1667, 0.1667, 0.4556], ["Si", 0.3333, 0.5, 0.4556], ["Si", 0.5, 0.8333, 0.4556], ["Si", 0.5, 0.3333, 0.4556], ["Si", 0.6667, 0.6667, 0.4556], ["Si", 0.8333, 0.0, 0.4556], ["Si", 0.6667, 0.1667, 0.4556], ["Si", 0.8333, 0.5, 0.4556], ["Si", 0.0, 0.8333, 0.4556], ["Si", 0.0, 0.3333, 0.4556], ["C", 1.0, 0.5, 0.4413], ["C", 0.1667, 0.8333, 0.4413], ["C", 0.0, 0.0, 0.4413], ["C", 0.1667, 0.3333, 0.4413], ["C", 0.3333, 0.6667, 0.4413], ["C", 0.3333, 0.1667, 0.4413], ["C", 0.5, 0.5, 0.4413], ["C", 0.6667, 0.8333, 0.4413], ["C", 0.5, 1.0, 0.4413], ["C", 0.6667, 0.3333, 0.4413], ["C", 0.8333, 0.6667, 0.4413], ["C", 0.8333, 0.1667, 0.4413], ["Si", 1.0, 0.5, 0.3978], ["Si", 0.1667, 0.8333, 0.3978], ["Si", 0.0, 0.0, 0.3978], ["Si", 0.1667, 0.3333, 0.3978], ["Si", 0.3333, 0.6667, 0.3978], ["Si", 0.3333, 0.1667, 0.3978], ["Si", 0.5, 0.5, 0.3978], ["Si", 0.6667, 0.8333, 0.3978], ["Si", 0.5, 1.0, 0.3978], ["Si", 0.6667, 0.3333, 0.3978], ["Si", 0.8333, 0.6667, 0.3978], ["Si", 0.8333, 0.1667, 0.3978], ["C", 0.1667, 0.6667, 0.3834], ["C", 0.3333, 0.0, 0.3834], ["C", 0.1667, 0.1667, 0.3834], ["C", 0.3333, 0.5, 0.3834], ["C", 0.5, 0.8333, 0.3834], ["C", 0.5, 0.3333, 0.3834], ["C", 0.6667, 0.6667, 0.3834], ["C", 0.8333, 0.0, 0.3834], ["C", 0.6667, 0.1667, 0.3834], ["C", 0.8333, 0.5, 0.3834], ["C", 0.0, 0.8333, 0.3834], ["C", 0.0, 0.3333, 0.3834], ["H", 0.1667, 0.6667, 0.3588], ["H", 0.3333, 0.0, 0.3588], ["H", 0.1667, 0.1667, 0.3588], ["H", 0.3333, 0.5, 0.3588], ["H", 0.5, 0.8333, 0.3588], ["H", 0.5, 0.3333, 0.3588], ["H", 0.6667, 0.6667, 0.3588], ["H", 0.8333, 0.0, 0.3588], ["H", 0.6667, 0.1667, 0.3588], ["H", 0.8333, 0.5, 0.3588], ["H", 0.0, 0.8333, 0.3588], ["H", 0.0, 0.3333, 0.3588], ["Si", 0.9992, 0.4994, 0.9991], ["Si", 0.164, 0.8325, 0.9994], ["Si", 0.9981, 0.9966, 0.0002], ["Si", 0.1606, 0.3288, 0.9993], ["Si", 0.3315, 0.6628, 0.9984], ["Si", 0.3319, 0.1674, 0.9998], ["Si", 0.4995, 0.4987, 0.0002], ["Si", 0.6609, 0.8302, 0.9993], ["Si", 0.4927, 0.9991, 0.002], ["Si", 0.6661, 0.3321, 0.0004], ["Si", 0.8319, 0.667, 0.999], ["Si", 0.8294, 0.164, 0.001], ["C", 0.167, 0.6661, 0.0133], ["C", 0.328, 0.9995, 0.0148], ["C", 0.1631, 0.1646, 0.0138], ["C", 0.3304, 0.4961, 0.0132], ["C", 0.4959, 0.8307, 0.0141], ["C", 0.4994, 0.3336, 0.0151], ["C", 0.6643, 0.6662, 0.0136], ["C", 0.8304, 0.9966, 0.0136], ["C", 0.6645, 0.1649, 0.0149], ["C", 0.8332, 0.5004, 0.0135], ["C", 0.9977, 0.832, 0.0148], ["C", 0.9964, 0.3314, 0.0142], ["Si", 0.1671, 0.6668, 0.0571], ["Si", 0.3319, 0.9998, 0.0578], ["Si", 0.166, 0.1662, 0.0575], ["Si", 0.3326, 0.499, 0.0573], ["Si", 0.4988, 0.8321, 0.0576], ["Si", 0.4999, 0.3336, 0.0579], ["Si", 0.6664, 0.6666, 0.0574], ["Si", 0.8327, 0.9989, 0.0575], ["Si", 0.6666, 0.1667, 0.058], ["Si", 0.8337, 0.5004, 0.0572], ["Si", 0.9997, 0.8332, 0.0577], ["Si", 0.9992, 0.333, 0.0576], ["C", 0.1667, 0.5, 0.0721], ["C", 0.3333, 0.8333, 0.0721], ["C", 0.1667, 1.0, 0.0721], ["C", 0.3333, 0.3333, 0.0721], ["C", 0.5, 0.6667, 0.0721], ["C", 0.5, 0.1667, 0.0721], ["C", 0.6667, 0.5, 0.0721], ["C", 0.8333, 0.8333, 0.0721], ["C", 0.6667, 1.0, 0.0721], ["C", 0.8333, 0.3333, 0.0721], ["C", 0.0, 0.6667, 0.0721], ["C", 0.0, 0.1667, 0.0721], ["Si", 0.1667, 0.5, 0.1156], ["Si", 0.3333, 0.8333, 0.1156], ["Si", 0.1667, 1.0, 0.1156], ["Si", 0.3333, 0.3333, 0.1156], ["Si", 0.5, 0.6667, 0.1156], ["Si", 0.5, 0.1667, 0.1156], ["Si", 0.6667, 0.5, 0.1156], ["Si", 0.8333, 0.8333, 0.1156], ["Si", 0.6667, 1.0, 0.1156], ["Si", 0.8333, 0.3333, 0.1156], ["Si", 0.0, 0.6667, 0.1156], ["Si", 0.0, 0.1667, 0.1156], ["C", 0.1667, 0.6667, 0.1301], ["C", 0.3333, 0.0, 0.1301], ["C", 0.1667, 0.1667, 0.1301], ["C", 0.3333, 0.5, 0.1301], ["C", 0.5, 0.8333, 0.1301], ["C", 0.5, 0.3333, 0.1301], ["C", 0.6667, 0.6667, 0.1301], ["C", 0.8333, 0.0, 0.1301], ["C", 0.6667, 0.1667, 0.1301], ["C", 0.8333, 0.5, 0.1301], ["C", 0.0, 0.8333, 0.1301], ["C", 0.0, 0.3333, 0.1301], ["Si", 0.1667, 0.6667, 0.1734], ["Si", 0.3333, 0.0, 0.1734], ["Si", 0.1667, 0.1667, 0.1734], ["Si", 0.3333, 0.5, 0.1734], ["Si", 0.5, 0.8333, 0.1734], ["Si", 0.5, 0.3333, 0.1734], ["Si", 0.6667, 0.6667, 0.1734], ["Si", 0.8333, 0.0, 0.1734], ["Si", 0.6667, 0.1667, 0.1734], ["Si", 0.8333, 0.5, 0.1734], ["Si", 0.0, 0.8333, 0.1734], ["Si", 0.0, 0.3333, 0.1734], ["C", 1.0, 0.5, 0.1877], ["C", 0.1667, 0.8333, 0.1877], ["C", 0.0, 0.0, 0.1877], ["C", 0.1667, 0.3333, 0.1877], ["C", 0.3333, 0.6667, 0.1877], ["C", 0.3333, 0.1667, 0.1877], ["C", 0.5, 0.5, 0.1877], ["C", 0.6667, 0.8333, 0.1877], ["C", 0.5, 1.0, 0.1877], ["C", 0.6667, 0.3333, 0.1877], ["C", 0.8333, 0.6667, 0.1877], ["C", 0.8333, 0.1667, 0.1877], ["Si", 1.0, 0.5, 0.2312], ["Si", 0.1667, 0.8333, 0.2312], ["Si", 0.0, 0.0, 0.2312], ["Si", 0.1667, 0.3333, 0.2312], ["Si", 0.3333, 0.6667, 0.2312], ["Si", 0.3333, 0.1667, 0.2312], ["Si", 0.5, 0.5, 0.2312], ["Si", 0.6667, 0.8333, 0.2312], ["Si", 0.5, 1.0, 0.2312], ["Si", 0.6667, 0.3333, 0.2312], ["Si", 0.8333, 0.6667, 0.2312], ["Si", 0.8333, 0.1667, 0.2312], ["C", 0.1667, 0.6667, 0.2456], ["C", 0.3333, 0.0, 0.2456], ["C", 0.1667, 0.1667, 0.2456], ["C", 0.3333, 0.5, 0.2456], ["C", 0.5, 0.8333, 0.2456], ["C", 0.5, 0.3333, 0.2456], ["C", 0.6667, 0.6667, 0.2456], ["C", 0.8333, 0.0, 0.2456], ["C", 0.6667, 0.1667, 0.2456], ["C", 0.8333, 0.5, 0.2456], ["C", 0.0, 0.8333, 0.2456], ["C", 0.0, 0.3333, 0.2456], ["H", 0.1667, 0.6667, 0.2702], ["H", 0.3333, 0.0, 0.2702], ["H", 0.1667, 0.1667, 0.2702], ["H", 0.3333, 0.5, 0.2702], ["H", 0.5, 0.8333, 0.2702], ["H", 0.5, 0.3333, 0.2702], ["H", 0.6667, 0.6667, 0.2702], ["H", 0.8333, 0.0, 0.2702], ["H", 0.6667, 0.1667, 0.2702], ["H", 0.8333, 0.5, 0.2702], ["H", 0.0, 0.8333, 0.2702], ["H", 0.0, 0.3333, 0.2702], ["Hf", 0.9865, 0.1518, 0.9328], ["Hf", 0.2127, 0.9769, 0.6979], ["O", 0.4892, 0.361, 0.7134], ["O", 0.9217, 0.2125, 0.7882], ["O", 0.2393, 0.4714, 0.8404], ["O", 0.2633, 0.294, 0.788], ["O", 0.9573, 0.2714, 0.7256], ["Hf", 0.6131, 0.7447, 0.7598], ["O", 0.8416, 0.6872, 0.9619], ["O", 0.4953, 0.6398, 0.7962], ["O", 0.3302, 0.4924, 0.9063], ["O", 0.3043, 0.992, 0.8944], ["O", 0.5862, 0.473, 0.8363], ["O", 0.0639, 0.5561, 0.7207], ["O", 0.5133, 0.8029, 0.7298], ["O", 0.3246, 0.1636, 0.668], ["O", 0.3268, 0.2479, 0.8579], ["O", 0.0672, 0.9795, 0.7255], ["Hf", 0.7856, 0.124, 0.7521], ["Al", 0.9944, 0.838, 0.8067], ["O", 0.0017, 0.8258, 0.9047], ["Hf", 0.653, 0.6714, 0.8443], ["Hf", 0.3461, 0.6734, 0.82], ["O", 0.0853, 0.1105, 0.896], ["O", 0.0347, 0.2021, 0.8394], ["Hf", 0.6085, 0.9397, 0.6959], ["O", 0.3334, 0.6435, 0.9602], ["Hf", 0.6486, 0.9438, 0.874], ["O", 0.7611, 0.4335, 0.7243], ["O", 0.6897, 0.6605, 0.7314], ["O", 0.5171, 0.7503, 0.8498], ["O", 0.1487, 0.6436, 0.9003], ["O", 0.1778, 0.3167, 0.668], ["Hf", 0.1981, 0.3181, 0.8754], ["Hf", 0.5202, 0.6435, 0.9253], ["O", 0.3524, 0.0922, 0.7321], ["O", 0.2399, 0.8173, 0.7175], ["O", 0.6115, 0.1268, 0.7727], ["O", 0.3445, 0.1889, 0.963], ["Hf", 0.4753, 0.0153, 0.8061], ["Al", 0.1655, 0.668, 0.6879], ["O", 0.048, 0.8652, 0.8467], ["O", 0.4895, 0.4866, 0.6674], ["Hf", 0.4674, 0.1739, 0.8821], ["O", 0.6504, 0.6703, 0.891], ["Hf", 0.6283, 0.0008, 0.9379], ["O", 0.1494, 0.8333, 0.9623], ["O", 0.998, 0.9909, 0.9608], ["O", 0.8264, 0.9202, 0.8584], ["Hf", 0.6763, 0.5353, 0.6977], ["Hf", 0.1709, 0.8087, 0.8773], ["Hf", 0.2052, 0.1119, 0.761], ["O", 0.1702, 0.5425, 0.7873], ["Hf", 0.1729, 0.6974, 0.7579], ["O", 0.5151, 0.8224, 0.9099], ["Al", 0.3388, 0.3266, 0.6893], ["O", 0.7389, 0.9431, 0.7764], ["O", 0.8055, 0.7771, 0.8103], ["O", 0.6428, 0.828, 0.9609], ["O", 0.0123, 0.5114, 0.6652], ["O", 0.8213, 0.6601, 0.6663], ["Hf", 0.8738, 0.3674, 0.6983], ["O", 0.8211, 0.1457, 0.9624], ["Hf", 0.0077, 0.1337, 0.6995], ["O", 0.4932, 0.992, 0.6672], ["O", 0.6018, 0.0905, 0.8952], ["O", 0.1524, 0.8126, 0.6651], ["Al", 0.9851, 0.939, 0.8777], ["O", 0.6747, 0.1561, 0.7161], ["O", 0.2969, 0.813, 0.8414], ["O", 0.033, 0.0105, 0.7914], ["O", 0.0131, 0.4984, 0.9618], ["O", 0.0602, 0.7584, 0.7812], ["O", 0.0215, 0.0055, 0.6665], ["O", 0.4873, 0.001, 0.9648], ["O", 0.8057, 0.9985, 0.7182], ["O", 0.6547, 0.3271, 0.9635], ["O", 0.1386, 0.3181, 0.9614], ["Hf", 0.1223, 0.3457, 0.8038], ["Hf", 0.1589, 0.5171, 0.9316], ["O", 0.6678, 0.0223, 0.83], ["O", 0.3114, 0.6687, 0.6677], ["O", 0.8586, 0.1806, 0.6683], ["Hf", 0.5635, 0.2546, 0.7399], ["Al", 0.9987, 0.8258, 0.9452], ["Al", 0.5057, 0.3297, 0.9482], ["O", 0.5139, 0.3316, 0.9091], ["O", 0.0485, 0.3287, 0.9058], ["O", 0.8009, 0.0231, 0.9095], ["O", 0.6595, 0.8365, 0.6659], ["Hf", 0.4396, 0.2984, 0.8152], ["O", 0.3687, 0.8177, 0.7838], ["O", 0.5097, 0.4965, 0.9613], ["O", 0.551, 0.3482, 0.7765], ["Hf", 0.862, 0.0232, 0.8156], ["O", 0.329, 0.0773, 0.7931], ["O", 0.701, 0.356, 0.6677], ["O", 0.2082, 0.2441, 0.721], ["O", 0.5191, 0.1779, 0.8367]]}, "definitions": "The barrier for holes is the channel's valence edge less the insulator's, and that for electrons is the insulator's conduction edge less the channel's. By our own rule, the glass's valence edge passes over one filled level for every 20 anions, which in oxides usually puts it 0.2 to 0.7 eV under the highest, and with nitrogen can put it further. Its conduction edge passes over up to as many empty levels that are spread over fewer than ten atoms.", "run_times": ["r²SCAN and HSE06 on the channel's crystal (8 atoms): 8 s on 16 vCPUs (Intel Xeon).", "melt, quench and vibrations of the glass with PET-MAD, 6 runs (116 atoms): 1,861 to 2,797 s each on 4 vCPUs (AMD EPYC).", "r²SCAN relaxation of the glass in the DFT code, 6 runs (116 atoms): 190 to 754 s each on 16 vCPUs (AMD EPYC, Intel Xeon).", "levels of the glass in the DFT code, once with HSE06 and twice with dielectric-dependent PBE0, 6 runs (116 atoms): 586 to 992 s each on 16 vCPUs (AMD EPYC, Intel Xeon).", "melt and quench of the insulator on the channel with PET-MAD, 10 runs (267 atoms): 998 to 1,967 s each on 16 vCPUs (AMD EPYC).", "r²SCAN relaxation of the stack in the DFT code, 10 runs (363 atoms): 202 to 383 s each on 16 vCPUs (AMD EPYC, Intel Xeon)."]}